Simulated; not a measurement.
{"fragment": "HCl", "formula": "HCl", "face": "IrAl(110)", "about": "Part of a network of reactions for the thermal atomic layer deposition of IrAl on itself. The slab was cut from the crystal at rev-vdW-DF2's lattice (a = 3.006 Å), and is 6.5 Å thick, with its lowest 50% of atoms held and Al and Ir outermost. In rev-vdW-DF2 it had the lowest surface energy, by only 1 to 3%, of 8 endings of 5 low-index faces that aren't polar, each in its smallest cell, at chemical potentials midway between those of the film's equilibria with its two neighbouring solids. In rev-vdW-DF2's tests of this slab with Cl, CO and an adatom, a finer k-mesh than the energies' moved an energy of adsorption by up to 0.04 eV (2.2%), a wider cell (where the site was the same) by 0.02 eV (1.0%), and more held layers by 0.08 eV (4.1%), where the percentages are of those energies' mean size.", "method": "Plane-wave PAW DFT. rev-vdW-DF2 made the structures and vibrations, from starts that learned potentials proposed, and r²SCAN+rVV10, optB88-vdW and RPBE are single points on those structures. optB88-vdW is close kin to rev-vdW-DF2, so their agreement shows little, and RPBE has no dispersion, so it binds large fragments too weakly. A star marks what is adsorbed. Each fragment is alone in its cell on a clean face, where a film that grows is crowded and rough. Energies are electronic, with no zero-point energy unless they say so. The slab is Al32Ir32, with its lowest 32 atoms held, in a cell of 1.02 nm² by 22.5 Å, with a dipole correction. Its k-mesh is 2×2 shifted for structures and 3×3 for energies, which are extrapolated from a Gaussian smearing of 0.2 eV. Each energy had a search for lower electronic states. rev-vdW-DF2's also tested for a magnet, and the other methods have spin only where it found one. Free molecules and solids were relaxed in rev-vdW-DF2 too, in cells and meshes of their own, and each method has one cutoff for them and the slab. Atoms count as bonded within 1.22 times the sum of their covalent radii plus 0.1 Å, and hollows of different stacking aren't told apart. Wavenumbers are with the slab held still, so by the reduced mass the stretch of a bond to one of its atoms is too low, by up to about half where that atom is much the lighter.", "search": "The learned potential PET-MAD relaxed 32 starts, which were made by docking it at random sites. It then tried 16 changes to the lowest. Another learned potential relaxed 48 more starts. DFT relaxed 5 of the proposed structures.", "known_errors": ["Against 9 binding energies of H, O and small molecules on Ru, Rh and Ir, derived from measurements, the mean absolute error was 0.33 eV (29% of the mean size) in rev-vdW-DF2, 0.49 (43%) in r²SCAN+rVV10, 0.33 (29%) in optB88-vdW and 0.29 (25%) in RPBE. In rev-vdW-DF2, all of them were too strong. RPBE's error is mostly that of NH₃ and two alkanes, which it binds too weakly or not at all. In rev-vdW-DF2, 7 differences between them of over 0.2 eV (0.61 on average) were 25% off, and 100% had the right sign. So rev-vdW-DF2 missed our pass mark (0.2 eV and 25%, with differences under 50% off and 85% right in sign). Trends between faces are barely tested. No measured case had a halogen, a precursor or a large ligand, or was on Mo or a compound.", "A random 75 early fragments were searched again, about three times as hard and from another seed. In rev-vdW-DF2 that found a state over 0.1 eV lower (3% of a mean formation energy) in 6 of them, by at most 0.8 eV. The larger ones among them had had about 50 to 65 starts on PET-MAD, where later ones have 112."], "first_starts_that_became_something_else_on_PET-MAD": {"Cl* + H*": 25}, "adsorption_energy_eV": {"reaction": "HCl(g) → HCl*", "rev-vdW-DF2": -0.27, "r²SCAN+rVV10": -0.28, "optB88-vdW": -0.3, "RPBE": -0.02, "range": "0.28 eV, 129% of their mean size (0.03 eV without RPBE)", "signs": "too near zero to tell"}, "desorption": {"about": "Whole, by detailed balance with an ideal gas, assuming that every collision sticks with no barrier, on 15 sites a nm². It may react sooner. The adsorbate's atoms vibrate harmonically on a rigid slab, with imaginary modes and those under 50 cm⁻¹ raised to that, which understates the entropy of what is loosely bound.", "°C": [200, 300, 400], "rev-vdW-DF2_zero_point_change_on_adsorbing_eV": 0.01, "free_energy_of_adsorption_at_10_Pa_eV": {"rev-vdW-DF2": [0.68, 0.88, 1.07], "r²SCAN+rVV10": [0.67, 0.87, 1.06], "optB88-vdW": [0.65, 0.84, 1.04]}, "log10_rate_constant_per_s": {"rev-vdW-DF2": [11.4, 11.8, 12.1], "r²SCAN+rVV10": [11.3, 11.7, 12.0], "optB88-vdW": [11.1, 11.5, 11.8], "range": [0.3, 0.3, 0.3]}, "unbound_at_this_structure_or_too_weakly_bound_for_a_rate_in": ["RPBE"]}, "in_rev-vdW-DF2": {"bonded": "no bond to the slab", "bonds_to_the_slab_Å": "none, and the nearest contact is 2.31 Å", "own_bonds_Å": {"Cl1–H2": 1.34}, "bader_charge_e": -0.11, "bader_charges_e": {"Cl1": -0.35, "H2": 0.24}, "work_function_eV": {"clean": 5.22, "with_it": 5.7}, "largest_move_of_a_slab_atom_Å": 0.01, "wavenumbers_cm-1": "12 14 74 278 310 2196", "structure_Å": "Cl1 0.00 0.00 3.41; H2 -0.01 -0.02 2.07"}, "run_times": ["a search for a fragment's poses with the learned potential PET-MAD (66 atoms): 126 s on 16 vCPUs (Intel Xeon).", "relaxations with a learned potential, and not DFT (66 atoms): 5 s on one shared H100.", "rev-vdW-DF2 relaxation of a slab, 6 runs (64 to 66 atoms): 18 to 154 s each on 16 vCPUs (AMD EPYC, Intel Xeon).", "rev-vdW-DF2 single point on a slab, with a search for lower electronic states, 3 runs (64 to 66 atoms): 18 to 326 s each on 16 vCPUs (AMD EPYC, Intel Xeon).", "r²SCAN+rVV10 single point on a slab, with a search for lower electronic states, 2 runs (64 to 66 atoms): 67 to 71 s each on 16 vCPUs (AMD EPYC).", "optB88-vdW single point on a slab, with a search for lower electronic states, 2 runs (64 to 66 atoms): 24 s each on 16 vCPUs (AMD EPYC).", "RPBE single point on a slab, with a search for lower electronic states, 2 runs (64 to 66 atoms): 17 to 18 s each on 16 vCPUs (AMD EPYC).", "rev-vdW-DF2 force constants of an adsorbate by finite differences in the DFT code (66 atoms): 114 s on 16 vCPUs (AMD EPYC)."]}